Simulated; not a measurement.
{"formula": "K2PbThS4", "space_group": "P2/m", "property": "orbital make-up of the electronic states", "method": {"name": "r²SCAN+rVV10, with Löwdin's projections of the states", "program": "our DFT code", "known_error": "In our tests on 61 crystals, our DFT code and VASP agreed within 0.05 eV on a centre and 1 point on a share nine times in ten, but another choice of orbitals often changes a share by 10 to 60% of itself, and typically moves a centre by 0.1 eV, or by 0.3 for an early metal's d and 0.7 for a metal's p."}, "notes": ["Our DFT code projects the states on free atoms' orbitals, made orthogonal by Löwdin's method, and our own script averages over energy, so counts and shares are approximate.", "A shell's centre is the mean energy of the middle 80% of its filled states, over all its element's atoms, and its marks are the means around their 10% and 90% points. Its count includes its share of the bonds, so a formally empty shell has one too.", "Energies are from the valence-band top, and states are counted down to −12 eV, or −17 for K 3p, Pb 6s, Pb 6p, Th 6d and S 3p. A shell may have gaps between its marks, so its centre is a mean and needn't be a level. Weight in a distant band can pull a mark far out, and the centre too.", "The shares of the highest filled and the lowest empty state are means over any states that are degenerate with them. Those within 0.3 eV can differ, since a flatter band nearby can outweigh that state.", "In reality the 5f states of Th are much changed by spin–orbit coupling and by correlation, which are left out, so their figures are only a rough guide.", "The rest of the states lies in shells that aren't named, such as most elements' outer s, or in no orbital, as between the atoms. Most metals' empty p shells aren't projected on, so their neighbours' counts and shares take in part of that weight.", "The d shell of Th is wide enough to take in part of the neighbours' states, so its weight in the filled states can be too high.", "The f shell of Th is empty in the free atom, so its count is mixed in from other states, and its weight in the filled states depends much on the projection.", "r²SCAN puts the empty f levels of Th too low, so their share of the lowest empty states can be too high.", "These states are calculated without spin–orbit coupling, which would split Pb 6p, Th 5f and Th 6d.", "The remaining notes are on the crystal's structure and ground state.", "The gap in r²SCAN+rVV10 is typically 20 to 30% too narrow, by our tests."], "structure": {"cell": {"a": 7.36, "b": 4.226, "c": 7.616, "beta": 108.26}, "sites": [["K", "1a", 0, 0, 0], ["K", "1e", 0.5, 0.5, 0], ["Pb", "1f", 0, 0.5, 0.5], ["Th", "1g", 0.5, 0, 0.5], ["S", "2m", 0.2592, 0, 0.714], ["S", "2n", 0.2786, 0.5, 0.2896]], "relaxed_in": "r²SCAN+rVV10", "starting_structure": "a calculated one from the Alexandria database"}, "values": {"filled_shells": {"K 3p": {"electrons_per_atom": 6.0, "centre_eV": -13.31, "lower_mark_eV": -13.7, "upper_mark_eV": -12.8}, "Pb 6s": {"electrons_per_atom": 1.9, "centre_eV": -6.38, "lower_mark_eV": -8.9, "upper_mark_eV": -0.5}, "Pb 6p": {"electrons_per_atom": 1.5, "centre_eV": null, "lower_mark_eV": null, "upper_mark_eV": -1.7}, "Th 6d": {"electrons_per_atom": 2.2, "centre_eV": null, "lower_mark_eV": null, "upper_mark_eV": -1.3}, "Th 5f": {"electrons_per_atom": 0.6, "centre_eV": -1.54, "lower_mark_eV": -4.8, "upper_mark_eV": -0.7}, "S 3p": {"electrons_per_atom": 4.8, "centre_eV": -1.93, "lower_mark_eV": -3.2, "upper_mark_eV": -0.9}}, "shares_within_0.3_eV_of_the_valence_band_top_percent": {"S 3p": 71, "Pb 6s": 18, "Th 5f": 4, "Th 6d": 4, "the rest": 3}, "shares_within_0.3_eV_of_the_conduction_band_bottom_percent": {"Th 6d": 67, "S 3p": 8, "Th 5f": 6, "Pb 6p": 1, "the rest": 18}, "shares_of_the_highest_filled_state_percent": {"S 3p": 74, "Pb 6s": 18, "Th 5f": 6, "the rest": 3}, "shares_of_the_lowest_empty_state_percent": {"Th 6d": 71, "S 3p": 7, "the rest": 22}}, "ground_state": {"method": "r²SCAN+rVV10", "program": "our DFT code", "energy_above_hull_meV_per_atom": 4, "magnetic_order": "none"}, "notes_on_the_results": {"notes": ["Part of Pb 6p lies far down, among the s bands, which pull its lower mark down to −11.5 eV, and can pull its centre too, which comes out at −3.62 eV, so neither is given as a value.", "Part of Th 6d lies far down, among the s bands, which pull its lower mark down to −11.8 eV, and can pull its centre too, which comes out at −3.80 eV, so neither is given as a value.", "The highest energy at which K 3p holds most of the states is −12.86 eV, and the next band begins 0.30 eV above that."]}, "run_times": {"this_property": ["Our DFT code, r²SCAN+rVV10 single point with density of states (8 atoms, 96 k-points, 832-point k-mesh for the density of states): 44 s on 16 vCPUs (Intel Xeon)."]}}